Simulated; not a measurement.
{"formula": "HfVTe4", "space_group": "P2/m", "property": "magnetic ground state among collinear orders", "method": {"name": "r²SCAN+rVV10", "program": "dft", "known_error": "On metals of V to Ni other than oxides and halides in our tests, it told rightly whether a magnet has a net moment or is an antiferromagnet in 82 of 96, made strong magnets' net moments 14% too large on average, and gave moments to 13 of 22 that have no magnetic order. Its competing phases and elements may have used any of our builds. Put on one zero, their energies agreed within 0.13 meV per atom in nine of ten, but about one magnetic run in fifty ended in another state."}, "notes": ["The moments are spins alone, and a site's is that within a sphere whose radius is about 0.4 of its atom's shortest bond.", "A label such as Te1 counts that element's sites, in the structure's order.", "The values with spin–orbit coupling rest on a further run, with no atom moved and the spins started along c. All the others leave it out.", "The polarisation is averaged over about 0.1 eV.", "Moments that are too large can reverse the polarisation's sign, as they do in iron.", "In our tests, without rVV10, r²SCAN made most magnetic metals' net moments too large, a few by over half. A weak moment can be several times too large, and even a large one may not be real."], "caution": "Some of these results are doubtful; see the notes after them.", "values": {"magnetic_order": "ferromagnetic", "kind_of_order_is_decided_in_this_method": true, "net_moment_μB_per_formula_unit": 1.51, "magnetisation_T": 0.1, "site_moments_μB": {"V": 1.78, "Te1": -0.12, "Te2": -0.05}, "spin_polarisation_at_fermi_level_percent": 43, "with_spin_orbit": {"sizes_of_spin_moments_μB": {"V": 1.81}, "net_spin_moment_μB_per_formula_unit": 1.56}, "without_it_on_the_same_k_points": {"sizes_of_spin_moments_μB": {"V": 1.77}, "net_spin_moment_μB_per_formula_unit": 1.49}, "list_of_orders": [{"order": "parallel spins", "energy_meV_per_magnetic_atom": 0}, {"order": "spins opposed in none of the V–V pairs at 3.81 Å, half at 6.64 Å and none at 6.68 Å", "energy_meV_per_magnetic_atom": 9.3}, {"order": "spins opposed in none of the V–V pairs at 3.81 Å, all at 6.64 Å and none at 6.68 Å", "energy_meV_per_magnetic_atom": 18.6}, {"order": "spins opposed in none of the V–V pairs at 3.81 Å, none at 6.64 Å and all at 6.68 Å", "energy_meV_per_magnetic_atom": 51}, {"order": "spins opposed in all of the V–V pairs at 3.81 Å, all at 6.64 Å and none at 6.68 Å", "energy_meV_per_magnetic_atom": 72}]}, "structure": {"cell": {"a": 6.67, "b": 3.813, "c": 6.641, "beta": 90.1}, "sites": [["Hf", "1a", 0, 0, 0], ["V", "1e", 0.5, 0.5, 0], ["Te", "2m", 0.3444, 0, 0.7459], ["Te", "2n", 0.1754, 0.5, 0.2656]], "relaxed_in": "r²SCAN+rVV10", "starting_structure": "a calculated one, made by putting other elements into a structure from the Materials Project or the Crystallography Open Database and relaxing it with the learned potential PET-OMat"}, "ground_state": {"method": "r²SCAN+rVV10", "program": "dft", "energy_above_hull_meV_per_atom": 66}, "notes_on_the_results": {"notes": ["By their coarse meshes of k-points, the list's energies can be several meV off.", "This is the lowest state found from 14 collinear starts. The list's distances and energies, per V, are from rougher runs with fewer k-points, on the structure relaxed from parallel spins. With the two compared states relaxed and with the full k-points, the best other state of short period (spins opposed in none of the pairs at 3.81 Å, all at 6.64 Å and none at 6.68 Å) lies 19.8 meV per V higher. An order that turns over less often, as with two layers up and two down, or unevenly, as with one spin in four, lies closer to parallel spins, at +9.9 meV per V with the full k-points, but isn't counted as the best other state. The list leaves out further states, from +75 up."]}}